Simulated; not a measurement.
{"material": "amorphous In₆₂Sn₃₈ oxide", "family": "amorphous oxide semiconductors", "design": {"base": "Sn", "second": "In", "second_percent": 62, "third": null, "third_percent": 0, "fourth": null, "fourth_percent": 0}, "nominal_atomic_percent": {"In": 23.05, "O": 62.83, "Sn": 14.13}, "method": "The learned potential PET-MAD-S 1.6 cooled 6 melts of about 100 atoms (starting temperature 3500 to 4000 K) at 78 to 240 K/ps, with its pressure corrected to DFT's, to 45% of their starting temperature, and then to 300 K in a few ps. r²SCAN+rVV10 then relaxed each glass's atoms and volume at 0 K. Springs kept the hot anions from pairing. So fast a quench leaves more disorder than a real glass has, and the composition may really crystallise or unmix. VASP then calculated the cells in r²SCAN+rVV10 at one k-point, without spin. A cell counts as relaxed if no force is over 0.15 eV/Å. A learned potential proposes how the ions follow a strain or a field, and directions in which it slides are pinned. That can leave one cell's modulus a fifth too high. The moduli are Voigt's averages, an upper bound. Neighbours are counted within 1.32 times the cation's usual distance to its three nearest anions, and their means are over the cations. The mean bond length averages each kind of bond's median. The formation energy is from the elements' crystals and molecules, whose runs had their own cutoff and k-meshes, with no correction. The electrons' responses are plain r²SCAN's. The spectrum is of independent electrons on a finer mesh, with the empty bands raised by HSE06's shift. Tauc's line is fitted where α is 30,000 to 200,000 per cm, and no gap is given where it ends well below the cells' lowest transitions. The index is at 633 nm, from ε∞ in a finite field, with that spectrum's dispersion.", "check_against_measurements": {"summary": "Against measurements on dense films and bulk glasses of oxides and oxynitrides, this method's mean error, and its root-mean-square error in a change, were: density 1% low and 5% (45 cases); Young's modulus 18% low and 21% (29 cases); index 1% high and 3% (34 cases); dielectric constant κ 3% low and 37% (76 cases); Tauc gap 13% low and 23% (31 cases, and 1 with no value). Over amorphous materials of all sorts, they were 1% high and 2% for 50 bond lengths, and 1% high and 13% for 53 coordination numbers. No formation energy or thermal conductivity was compared.", "properties": {"density": {"bar": "met", "least_change_taken_as_resolved": "12%"}, "Young's modulus": {"bar": "missed, with an error in a change of 21% (23% among films), against a bar of 11% and 64% for predicting no change", "least_change_taken_as_resolved": "26%"}, "refractive index": {"bar": "missed, with an error in a change of 4.1% among films, against a bar of 3.5% and 19% for predicting no change", "least_change_taken_as_resolved": "7%"}, "dielectric constant κ": {"bar": "missed, with an error in a change of 37% (45% among films), against a bar of 15% and 90% for predicting no change", "least_change_taken_as_resolved": "57%"}, "mean bond length": {"bar": "missed, with an error in a change of 2.7% among films, against a bar of 2% and 22% for predicting no change", "least_change_taken_as_resolved": "4%"}, "mean coordination number": {"bar": "missed, with an error in a change of 13% (15% among films), against a bar of 10% and 69% for predicting no change", "least_change_taken_as_resolved": "17%"}}}, "density_g_per_cm3": {"mean": 6.795, "standard_error": 0.047, "cells": 6}, "youngs_modulus_gpa": {"mean": 122.098, "standard_error": 3.744, "cells": 6}, "static_dielectric_constant": {"mean": 15.357, "standard_error": 0.238, "cells": 4}, "mean_coordination": {"mean": 5.739, "standard_error": 0.013, "cells": 6}, "mean_bond_length_angstrom": {"mean": 2.124, "standard_error": 0.001, "cells": 6}, "formation_energy_ev_per_atom": {"mean": -1.78, "standard_error": 0.006, "cells": 6}, "reuss_lower_bound_on_youngs_modulus_gpa": 114.204, "neighbours": {"In": {"O": {"number": 5.696, "median_distance_angstrom": 2.159}}, "O": {"In": {"number": 2.096, "median_distance_angstrom": 2.159}, "Sn": {"number": 1.301, "median_distance_angstrom": 2.066}}, "Sn": {"O": {"number": 5.81, "median_distance_angstrom": 2.066}}}, "run_times": ["melt and quench on the learned potential PET-MAD-S 1.6 (with VASP's single points, to correct its pressure), 6 runs (97 to 102 atoms): 2,914 to 6,738 s each on 16 vCPUs (AMD EPYC).", "r²SCAN+rVV10 relaxation in VASP, 6 runs (97 to 102 atoms): 578 to 2,314 s each on 16 vCPUs (AMD EPYC).", "r²SCAN response to a field in VASP, 4 runs (97 to 102 atoms): 1,902 to 4,080 s each on 16 vCPUs (AMD EPYC, Intel Xeon).", "r²SCAN+rVV10 force constants in VASP, 4 runs (97 to 102 atoms): 699 to 1,230 s each on 16 vCPUs (AMD EPYC).", "r²SCAN+rVV10 elastic constants in VASP, 6 runs (97 to 102 atoms): 1,122 to 2,299 s each on 16 vCPUs (AMD EPYC, Intel Xeon).", "HSE06 levels in VASP, 4 runs (97 to 102 atoms): 212 to 352 s each on 16 vCPUs (AMD EPYC, Intel Xeon).", "r²SCAN optical spectrum in VASP, 4 runs (97 to 102 atoms): 1,245 to 2,155 s each on 16 vCPUs (AMD EPYC, Intel Xeon)."]}